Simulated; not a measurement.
{"formula": "NbW5", "space_group": "Cmmm", "property": "optical response and colour of a metal", "method": {"name": "r²SCAN", "program": "dft", "known_error": "In our tests on 21 metals, its reflectance near 633 nm missed the measured one by 4 percentage points in the median, but by 19 to 28 in copper, TiN and AuAl₂, and in an earlier test by 38 in VN."}, "notes": ["The spectrum is that of independent particles, without local fields or spin–orbit coupling. The free electrons' damping isn't calculated, but taken as 0.1 eV. The transitions between bands are smeared by 0.1 eV, and their lifetimes, which would smooth peaks and dips, are left out.", "A reflectance is a flat surface's at normal incidence, and the colour is that of its mirror reflection in daylight. They and ε are means over polarisations. The film is free-standing and has that mean ε, and the sunlight is AM1.5G. The sphere is far smaller than the wavelength, and a value for a range is a mean over photon energy.", "The lowest plasmon is taken as the first energy at which ε₁ rises through zero with an ε₂ under 2, or under 5 if that zero is sharp. The strongest peak of energy loss can lie far higher. Over 8 eV ε₁ often grazes zero, so the plasmon can be many eV wide, and another zero could have counted. Its energy hasn't been tested against measurement."], "values": {"unscreened_plasma_energy_of_free_electrons_eV": 6.83, "least_unscreened_plasma_energy_over_polarisations_eV": 6.74, "polarisation_of_plasmon_and_onset": "none, as they are those of the mean ε", "lowest_plasmon_eV": 15.32, "interband_onset_eV": null, "reflectance_percent": {"450 nm": 52, "550 nm": 55, "633 nm": 58, "650 nm": 59}, "permittivity_at_633_nm": {"ε1": -0.99, "ε2": 25}, "interband_ε2": {"0.5 eV": 24, "0.75 eV": 22, "1 eV": 31, "1.25 eV": 33, "1.5 eV": 30, "2 eV": 24, "3 eV": 21, "5 eV": 21}, "plasmonic_quality_−ε1/ε2_at_633_nm": 0.04, "colour_CIELAB": {"L*": 79, "a*": 2, "b*": 3, "C*": 3}, "sunlight_absorbed_by_an_opaque_piece_percent": 37, "daylight_through_a_10_nm_film_percent": 19, "width_of_hyperbolic_range_eV": 0.0, "absorption_of_a_small_sphere_in_water_um2_per_um3": {"400 to 700 nm": 11, "700 to 1350 nm": 4.4}, "mean_interband_ε2_from_800_to_2500_nm": 28}, "structure": {"cell": {"a": 4.507, "b": 9.567, "c": 4.507}, "sites": [["Nb", "2a", 0, 0, 0], ["W", "2c", 0.5, 0, 0.5], ["W", "4i", 0, 0.3316, 0], ["W", "4j", 0, 0.1678, 0.5]], "relaxed_in": "r²SCAN", "starting_structure": "a calculated one from the Alexandria database"}, "ground_state": {"method": "r²SCAN", "program": "dft", "energy_above_hull_meV_per_atom": 0, "magnetic_order": "none"}, "notes_on_the_results": {"notes": ["The DFT code found the electrons' ground state again for the spectrum, with its own PAW datasets, at the structure that an earlier build had relaxed. Since the spectrum nears the absorption edge of a shell in those datasets' cores, the DFT code then generated new datasets on the fly, with more valence electrons, and repeated the SCF. The spectrum is from those. The spectrum's ε₁ includes, at each photon energy, the part from the empty bands above those that are summed, and from the atoms' cores where their datasets allow that.", "The free electrons' plasma energy is 6.83 eV (6.9 along a, 6.8 along b and 6.7 along c). The mean ε₁ first rises through zero at 2.13 eV, but with an ε₂ of 23 that is too damped to count as a plasmon. The lowest zero that is sharp, or has little loss, is the plasmon at 15.32 eV.", "Up to 8 eV, the mean ε₂ of the transitions between bands has local peaks of 33 at 1.2 eV and 26 at 5.4 eV. It is already over 1 at 0.3 eV, the lowest energy that is looked at, so no onset is given. A clear window, in which it stays under 1 just above the plasmon, is looked for only where the plasmon lies under 5 eV.", "The absorption of a small sphere of it in water has no strong, clear peak between 0.5 and 5 eV, but rises to 23 μm² per μm³ by 5 eV. The sphere's plasmon needs ε₁ near −3.5 and a small ε₂.", "From 2.02 eV to 2.15 eV, ε₁ is negative for one polarisation and positive for another. But to count as hyperbolic it has to be larger in size than ε₂ in both, and no such range is 0.05 eV wide. Within that stretch it comes nearest at 2.10 eV, where ε is −0.50 + 24i along a, −0.60 + 24i along b and 0.56 + 23i along c."]}, "run_times": {"this_property": ["r²SCAN single point with independent-particle optics (6 atoms, 640 k-points, 62 empty bands, k·p interpolation between 320 of the k-points): 1.9 min on 16 vCPUs (Intel Xeon)."]}}